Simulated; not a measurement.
{"formula": "Ag5AlF8", "space_group": "I-4", "property": "elastic stiffness", "method": {"name": "r²SCAN, from the stresses under small strains with the atoms relaxed, at 0 K", "program": "dft", "known_error": "In our tests of r²SCAN on semiconductors and insulators without moments, the bulk modulus was typically 6% from the measured one (167 crystals), and the shear modulus 4%, mostly too high (57)."}, "notes": ["The remaining notes are on the crystal's structure and ground state.", "r²SCAN puts Cu's and Ag's filled d levels too high, so such a compound's gap is typically 1 to 2 eV too narrow, and can close."], "caution": "Some of these results are doubtful; see the notes after them.", "structure": {"cell": {"a": 9.097, "c": 5.408}, "sites": [["Ag", "2a", 0, 0, 0], ["Ag", "8g", 0.1664, 0.2461, 0.7502], ["Al", "2c", 0, 0.5, 0.25], ["F", "8g", 0.0309, 0.6491, 0.4342], ["F", "8g", 0.0638, 0.7582, 0.9661]], "relaxed_in": "r²SCAN", "starting_structure": "a calculated one from the Alexandria database"}, "values": {"bulk_modulus_GPa": null, "shear_modulus_GPa": null, "young_modulus_GPa": null, "poisson_ratio": null, "elastically_stable": null, "elastic_constants_GPa": null, "density_g_per_cm3": 5.33}, "ground_state": {"method": "r²SCAN", "program": "dft", "energy_above_hull_meV_per_atom": 146, "magnetic_order": "none"}, "notes_on_the_results": {"notes": ["A strain of about 1% moves atoms by up to 0.91 Å, too far for the stresses to be taken as linear in it, so there are no reliable elastic constants. The crystal is very soft along that motion, or unstable. Atoms of the site Ag1, counting that element's sites in the structure's order, move furthest, one of them roughly along c, under the strain ε₃ = −1%, ε₄ = −1.5%, ε₆ = −1.5% (x along a and y in the plane of a and b).", "A linear fit to the stresses all the same gives, in GPa, C₁₁ = 44.9, C₁₂ = −14.8, C₁₃ = 11.9, C₃₃ = 22.5, C₄₄ = 4.4, C₆₆ = 15.9, C₁₆ = 13.8 (atoms relaxed under strains of about 1%, x along a and y in the plane of a and b). Hill's mean of those gives a bulk modulus of 14.4 GPa and a shear modulus of 8.9 GPa. These numbers may be far off, and don't count as results.", "The remaining notes are on the crystal's structure and ground state.", "The crystal's relaxation moved far from the starting structure."]}, "run_times": {"this_property": ["r²SCAN relaxation in a fixed cell for the elastic constants, 4 runs (14 atoms, 256 k-points): from 2.2 min (9 steps) to 4.1 min (10 steps) on 16 vCPUs (Intel Xeon), summing to 12 min."]}}